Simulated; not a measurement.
{"formula": "MnInAlF6", "space_group": "P312", "property": "piezoelectric response", "method": {"name": "r²SCAN+U (U = 1.7 eV on Mn), from the Berry phases and stresses of strained cells, the Born charges and the vibrations at Γ, at 0 K, with those charges from Berry phases, and with the electronic permittivity in HSE06, in its magnetic order", "program": "dft", "known_error": "In our tests of r²SCAN on three crystals like wurtzite, d₃₃ was 2 to 20% from the measured one, and a soft crystal's coefficients, or those whose electrons' and atoms' parts largely cancel, can be much further off; none of those tests was on a magnet."}, "notes": ["Perturbation theory here doesn't take r²SCAN with spin, so the electronic permittivity, on which k² and g rest in part, is HSE06's. In our tests HSE06's electronic permittivity was 5% below the measured one in MnO, and 7 to 25% below PBEsol+U's in four oxides.", "The coefficients are the independent ones of one domain, in Voigt's notation, with x along a and y in the plane of a and b. e is for a held strain, and d for a free crystal. Both change sign in the inverted crystal.", "The remaining notes are on the crystal's structure and ground state.", "In our tests on five chlorides and bromides, the gap in r²SCAN with a U was up to 1.5 eV too narrow. We have tested no fluoride, whose gap may be several eV too narrow.", "r²SCAN+U can choose the wrong magnetic order, or give one to a crystal that really has none."], "caution": "The crystal's structure or ground state is in some doubt; see the notes after the results.", "structure": {"cell": {"a": 5.339, "c": 5.838}, "sites": [["Mn", "1a", 0, 0, 0], ["In", "1d", "1/3", "2/3", 0.5], ["Al", "1e", "2/3", "1/3", 0], ["F", "6l", 0.3758, 0.065, 0.8232]], "relaxed_in": "r²SCAN+U (U = 1.7 eV on Mn)", "starting_structure": "a calculated one from the Alexandria database"}, "values": {"largest_longitudinal_e_C_per_m2": 0.41, "largest_longitudinal_d_pC_per_N": 17.9, "largest_shear_d_pC_per_N": 37.4, "size_of_hydrostatic_d_pC_per_N": 0.0, "largest_longitudinal_g_mV_m_per_N": 189, "largest_thickness_coupling_k2_percent": 2.6, "largest_shear_thickness_coupling_k2_percent": 14.3, "largest_clamped_film_e31f_C_per_m2": 0.69, "largest_harvesting_figure_GPa": 5.8, "e_C_per_m2": {"e14": 0.01, "e22": -0.41}, "d_pC_per_N": {"d14": 15.3, "d22": -17.9}, "elastic_constants_GPa": {"C11": 79.9, "C12": 53.8, "C13": 25.3, "C33": 39.3, "C44": 9.8, "C15": 3.8}}, "ground_state": {"method": "r²SCAN+U", "program": "dft", "energy_above_hull_meV_per_atom": 50, "magnetic_order": "ferromagnetic", "kind_of_order_is_decided_in_this_method": false}, "notes_on_the_results": {"notes": ["The longitudinal e is largest in size along the lattice's [1 −1 0], at −0.41 C/m². Of that, −0.02 comes from the electrons with the atoms held, and −0.39 from the atoms' shifts.", "A plate's most nearly longitudinal thickness vibration has a coupling k² of up to 2.6%, with the plate's normal along the lattice's [1 −1 0]. Along it, the static permittivity with the cell held is 9.0, and the stiffness against stretching is 80 GPa. A shear thickness vibration's k² is up to 14.3%, with the normal along (x, y, z) = (0.99, 0.00, 0.11). Its motion is along (x, y, z) = (0.00, 1.00, 0.00), with an e of 0.41 C/m² in size and a stiffness at zero field of 12.1 GPa. The static permittivity along that normal is 9.2.", "In a film that its substrate holds in the plane, the transverse coefficient e₃₁,f, which is the charge on its faces for a stretch in the plane, is up to 0.69 C/m² in size, with the film's normal along the lattice's [1 −1 0]. With that normal, e₃₁,f is +0.69 C/m² for a stretch along (x, y, z) = (0.50, 0.86, 0.06), against +0.13 for one across that. Of the +0.69, +0.04 comes from the electrons with the atoms held, and +0.65 from the atoms' shifts. The harvesting figure e₃₁,f²/ε is up to 5.8 GPa, with the normal along the lattice's [1 −1 0], where the film's relative permittivity is 9.3.", "In size, the largest longitudinal d is 17.9 pC/N, along the lattice's [1 −1 0]. The largest voltage coefficient g of a plate with electrodes on its faces, which is d over the free crystal's permittivity, both along its normal, is 189 mV m/N, along the lattice's [1 −1 0]. The largest shear coefficient of any cut is 37.4 pC/N in size, with the field along (x, y, z) = (0.98, 0.00, 0.20), and the shear in a plane that contains the field. The crystal isn't polar, so an equal pressure on all sides gives no polarisation.", "For comparison, the crystal was relaxed again and calculated wholly in PBEsol, with a U of 3.9 eV on Mn. Its volume there is 0.4% smaller. Its gap on the k-mesh is then 3.77 eV. That gives a largest longitudinal e of 0.37 C/m² and d of 14.7 pC/N. That relaxation, and any run in PBEsol with phonons or Berry phases, count in this record's times, but not in its values.", "The remaining notes are on the crystal's structure and ground state.", "The magnetic order is undecided, since the lowest states are too close to rank with confidence.", "The gap depends on the order: in r²SCAN+U and on the same k-points, another state, with opposed spins and no net moment, has a gap that is 0.12 eV wider."]}, "run_times": {"this_property": ["r²SCAN+U finite-difference Γ-point phonons with their ground state (9 atoms, 81 k-points, spin-polarised): 43 s on 16 vCPUs (AMD EPYC).", "r²SCAN+U single point with Berry-phase polarisation, 15 runs (9 atoms, spin-polarised): from 13 s to 30 s (both of those: 100 k-points) on 4 vCPUs (AMD EPYC), summing to 5.5 min.", "HSE06 single point (9 atoms, 3×3×3 k-mesh, spin-polarised): 13 s on 16 vCPUs (AMD EPYC).", "HSE06 DFPT permittivity and Born charges with their ground state (9 atoms, 3×3×3 k-mesh, further k-points of its own for the field's response, spin-polarised): 68 s on 16 vCPUs (AMD EPYC).", "PBEsol+U single point (9 atoms, 81 k-points, spin-polarised): 7 s on 4 vCPUs (AMD EPYC).", "PBEsol+U relaxation (9 atoms, 81 k-points, spin-polarised, 6 steps): 18 s on 4 vCPUs (AMD EPYC).", "PBEsol+U relaxation (9 atoms, 7×7×7 k-mesh, spin-polarised, 2 steps): 9 s on 16 vCPUs (AMD EPYC).", "PBEsol+U single point with band energies, 3 runs (9 atoms, 7×7×7 k-mesh, spin-polarised): from 18 s (bands at 22 k-points) to 26 s (bands at 69 k-points) on 4 vCPUs (AMD EPYC), summing to 63 s.", "PBEsol+U DFPT Γ-point phonons, permittivity and Born charges with their ground state (9 atoms, 81 k-points, further k-points of its own for the field's response, spin-polarised): 34 s on 16 vCPUs (AMD EPYC).", "PBEsol+U single point with Berry-phase polarisation, 5 runs (9 atoms, 5×5×5 k-mesh, spin-polarised): 11 to 18 s each on 4 vCPUs (AMD EPYC), summing to 75 s.", "Together these used 78 vCPU-minutes."]}}